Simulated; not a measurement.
{"material": "amorphous Ti₀.₇Mg₀.₃O₁.₀₃N₀.₄₄ on GaN", "family": "amorphous insulators on GaN and silicon carbide", "design": {"channel": "GaN", "host": "Ti", "guest": "Mg", "share": 0.3, "nitrogen": 0.3}, "what": "one cell of amorphous Ti₀.₇Mg₀.₃O₁.₀₃N₀.₄₄", "formula": "Mg14Ti32N20O48", "method": "Quenched from the melt with the learned potential PET-MAD, which also gave the vibrations, and relaxed with its cell in r²SCAN (our DFT code). The gap with vibrations is from one snapshot, so its difference from the gap at rest is noisy. A gap is at Γ. It passes over one filled level for every 20 anions, and up to as many empty ones that are spread over fewer than ten atoms. The optical permittivity is from r²SCAN in VASP.", "check_against_measurements": {"summary": "Barriers for holes were compared with 18 photoemission values from three groups, mostly of simple oxides on GaN. A change of insulator within one group's values was 0.63 eV off, against 1.03 eV for predicting no change, but among the metal oxides alone it was hardly better than predicting no change. Barriers for electrons failed the same check (1.6 eV off, no better than no change), and oxynitrides, the interface's own dipole and the other properties are unchecked.", "properties": {"barrier for holes": {"bar": "missed, with an error in a change of 0.63 eV, where 0.5 was allowed and predicting no change gives 1.03", "least_change_taken_as_resolved": "0.65 eV"}}, "failed": {"barrier for electrons": "an error in a change of 1.63 eV, against a bar of 0.50 and 1.60 for predicting no change"}}, "known_limit": "Against 12 measured cases on GaN and SiC, ten of this method's conduction edges were within about 0.8 eV, as often high as low. MgO's was about 3 eV too low, and that of an oxide of Al and Ti 1.5 eV too high. So a change in the barrier for electrons between insulators was no better than predicting none.", "caveats": ["By our own rule, a cell is partly crystallised if its cations' strongest Bragg peak is over half a perfect crystal's. Glassy ones have 0.15 to 0.4 of it, and some lie between.", "The hybrid's gaps of these glasses can miss those of real films by about 2 eV either way. Silica's is 9.9 eV against a measured 8.9 (Afanas'ev and Stesmans, 2000), and MgO's barriers on GaN are 2.3 eV for holes and 0.1 for electrons, against a measured 1.2 and 2.8 (Supardan and colleagues, 2019)."], "quench_ps": 13.8, "partly_crystallised": false, "gap_ev": {"r2scan": 2.617, "hse06": 3.567, "dielectric_dependent_pbe0": 3.835, "dielectric_dependent_pbe0_with_vibrations": 3.383}, "cations": {"Mg": {"anions_around": 5.071, "median_bond_angstrom": 2.096}, "Ti": {"anions_around": 5.281, "median_bond_angstrom": 1.952}}, "largest_force_left_ev_angstrom": 0.054, "structure_from_learned_potential": {"lattice_angstrom": [[11.054, 0.0, 0.0], [0.0, 11.054, 0.0], [0.0, 0.0, 11.054]], "sites_fractional": [["O", 0.5632, 0.9662, 0.3352], ["O", 0.6264, 0.8187, 0.8796], ["Ti", 0.7846, 0.7291, 0.906], ["Ti", 0.5793, 0.6354, 0.4374], ["Mg", 0.9373, 0.2469, 0.7174], ["O", 0.013, 0.1611, 0.8583], ["O", 0.5914, 0.2099, 0.6759], ["Ti", 0.7005, 0.0348, 0.6488], ["Ti", 0.1044, 0.6953, 0.9433], ["O", 0.4976, 0.4902, 0.4449], ["Mg", 0.8465, 0.6082, 0.334], ["N", 0.1546, 0.5418, 0.8178], ["O", 0.6016, 0.7551, 0.5664], ["Mg", 0.5447, 0.3497, 0.3185], ["Ti", 0.3074, 0.1855, 0.3847], ["Mg", 0.32, 0.4769, 0.429], ["Ti", 0.6725, 0.6139, 0.1241], ["N", 0.1261, 0.6021, 0.0725], ["Ti", 0.4262, 0.116, 0.633], ["O", 0.7454, 0.0033, 0.1403], ["O", 0.5382, 0.9756, 0.637], ["O", 0.3607, 0.7904, 0.6326], ["Ti", 0.6037, 0.53, 0.8237], ["Ti", 0.7328, 0.0025, 0.3235], ["O", 0.9427, 0.6746, 0.8941], ["N", 0.1332, 0.9798, 0.7675], ["O", 0.2885, 0.808, 0.1657], ["Mg", 0.791, 0.2223, 0.4469], ["N", 0.3577, 0.3233, 0.3028], ["Ti", 0.7012, 0.2518, 0.8258], ["O", 0.66, 0.6589, 0.3003], ["N", 0.5088, 0.9582, 0.0674], ["Ti", 0.6683, 0.9538, 0.9798], ["O", 0.6573, 0.3247, 0.4557], ["O", 0.8324, 0.8847, 0.3416], ["Ti", 0.575, 0.2975, 0.0659], ["Ti", 0.8388, 0.1615, 0.1289], ["N", 0.3651, 0.1509, 0.7886], ["O", 0.7986, 0.1303, 0.7462], ["O", 0.4358, 0.2142, 0.0205], ["N", 0.794, 0.5019, 0.18], ["O", 0.6091, 0.4662, 0.6663], ["O", 0.0824, 0.8655, 0.9821], ["Mg", 0.4618, 0.8898, 0.4814], ["Ti", 0.0128, 0.8557, 0.3777], ["N", 0.8025, 0.3717, 0.7759], ["O", 0.0626, 0.9743, 0.4943], ["O", 0.9571, 0.4942, 0.6294], ["N", 0.2887, 0.5626, 0.2606], ["Ti", 0.5438, 0.341, 0.5725], ["Ti", 0.7898, 0.4925, 0.6395], ["Ti", 0.9819, 0.9923, 0.906], ["Ti", 0.836, 0.4218, 0.0447], ["N", 0.8419, 0.9087, 0.9251], ["Ti", 0.3856, 0.7025, 0.2306], ["O", 0.7797, 0.892, 0.6626], ["O", 0.4459, 0.738, 0.3849], ["N", 0.2623, 0.0352, 0.9896], ["O", 0.4074, 0.9034, 0.8433], ["Mg", 0.4465, 0.7629, 0.9667], ["Mg", 0.1948, 0.9006, 0.5981], ["O", 0.3261, 0.0215, 0.5283], ["Mg", 0.0574, 0.2449, 0.015], ["O", 0.374, 0.3955, 0.7302], ["O", 0.1279, 0.7397, 0.6534], ["N", 0.4101, 0.2478, 0.523], ["O", 0.1738, 0.3551, 0.1283], ["N", 0.231, 0.5278, 0.5839], ["N", 0.7675, 0.6361, 0.7328], ["O", 0.5808, 0.1961, 0.21], ["O", 0.5611, 0.3616, 0.8889], ["O", 0.7569, 0.7543, 0.0801], ["Ti", 0.1799, 0.1524, 0.79], ["Ti", 0.7799, 0.7421, 0.5934], ["Ti", 0.0721, 0.1492, 0.5139], ["Ti", 0.3742, 0.3156, 0.8762], ["N", 0.7428, 0.2654, 0.0159], ["O", 0.035, 0.5137, 0.342], ["Mg", 0.0613, 0.6144, 0.5276], ["Ti", 0.1066, 0.6337, 0.2519], ["O", 0.8233, 0.1467, 0.2964], ["Mg", 0.0632, 0.3463, 0.2725], ["O", 0.5331, 0.4273, 0.1539], ["Mg", 0.2068, 0.9658, 0.1622], ["O", 0.1369, 0.7396, 0.3908], ["O", 0.6169, 0.0777, 0.8895], ["O", 0.9168, 0.73, 0.4972], ["Mg", 0.959, 0.5164, 0.8101], ["Ti", 0.2295, 0.9087, 0.8822], ["O", 0.4997, 0.6722, 0.1099], ["Ti", 0.4214, 0.0546, 0.9391], ["O", 0.2606, 0.7369, 0.8821], ["N", 0.2019, 0.3049, 0.8807], ["Ti", 0.4926, 0.0484, 0.2068], ["O", 0.0506, 0.9353, 0.2429], ["O", 0.9622, 0.7194, 0.2389], ["O", 0.93, 0.2241, 0.5405], ["O", 0.9366, 0.2965, 0.1522], ["Ti", 0.2528, 0.6565, 0.7026], ["O", 0.9672, 0.0794, 0.0599], ["O", 0.3357, 0.0627, 0.2604], ["O", 0.7446, 0.5779, 0.4952], ["Ti", 0.3287, 0.4225, 0.1713], ["Ti", 0.1704, 0.4569, 0.9713], ["Mg", 0.8975, 0.8651, 0.1418], ["N", 0.1422, 0.2406, 0.6505], ["N", 0.4842, 0.649, 0.8029], ["O", 0.9881, 0.4172, 0.9598], ["Ti", 0.2069, 0.4059, 0.7003], ["O", 0.7246, 0.0642, 0.4904], ["N", 0.7121, 0.5578, 0.9604], ["N", 0.1421, 0.2158, 0.3817], ["O", 0.3432, 0.4513, 0.9939], ["Ti", 0.5011, 0.795, 0.7247]]}, "structure_after_r2scan": {"lattice_angstrom": [[11.149, 0.137, 0.305], [0.137, 11.203, -0.194], [0.305, -0.194, 10.93]], "sites_fractional": [["O", 0.5699, 0.9627, 0.3436], ["O", 0.6276, 0.8191, 0.8973], ["Ti", 0.7895, 0.7418, 0.8985], ["Ti", 0.5832, 0.6369, 0.4353], ["Mg", 0.9408, 0.2379, 0.723], ["O", 0.009, 0.1604, 0.8733], ["O", 0.5942, 0.2097, 0.6782], ["Ti", 0.6935, 0.0312, 0.6666], ["Ti", 0.0939, 0.6927, 0.9324], ["O", 0.4999, 0.4988, 0.4368], ["Mg", 0.8523, 0.6113, 0.335], ["N", 0.1522, 0.5326, 0.8096], ["O", 0.5956, 0.7521, 0.5682], ["Mg", 0.5416, 0.353, 0.3238], ["Ti", 0.3138, 0.2008, 0.3772], ["Mg", 0.3262, 0.5004, 0.4183], ["Ti", 0.6947, 0.6338, 0.1269], ["N", 0.1236, 0.607, 0.0637], ["Ti", 0.4199, 0.1004, 0.6252], ["O", 0.713, 0.0185, 0.1455], ["O", 0.5346, 0.9718, 0.64], ["O", 0.3585, 0.7698, 0.6385], ["Ti", 0.6063, 0.5348, 0.831], ["Ti", 0.7357, 0.0032, 0.3313], ["O", 0.9423, 0.6707, 0.8744], ["N", 0.1352, 0.9771, 0.7782], ["O", 0.3186, 0.8148, 0.1403], ["Mg", 0.7826, 0.2146, 0.4687], ["N", 0.35, 0.3403, 0.3066], ["Ti", 0.7039, 0.2586, 0.825], ["O", 0.677, 0.6777, 0.3067], ["N", 0.5042, 0.9696, 0.0609], ["Ti", 0.6688, 0.9648, 0.9744], ["O", 0.6516, 0.3235, 0.4612], ["O", 0.854, 0.8999, 0.3231], ["Ti", 0.5677, 0.2983, 0.0629], ["Ti", 0.83, 0.1665, 0.135], ["N", 0.3608, 0.1437, 0.7871], ["O", 0.8016, 0.1318, 0.7435], ["O", 0.4305, 0.2193, 0.011], ["N", 0.7988, 0.5082, 0.1764], ["O", 0.609, 0.4613, 0.6731], ["O", 0.0679, 0.8603, 0.9855], ["Mg", 0.4687, 0.8828, 0.4843], ["Ti", 0.0215, 0.8552, 0.3758], ["N", 0.808, 0.373, 0.7761], ["O", 0.0638, 0.9721, 0.4978], ["O", 0.9497, 0.4992, 0.6206], ["N", 0.2912, 0.5717, 0.2477], ["Ti", 0.5372, 0.3312, 0.5865], ["Ti", 0.7862, 0.4911, 0.6355], ["Ti", 0.9771, 0.9932, 0.9087], ["Ti", 0.8251, 0.4285, 0.0313], ["N", 0.8379, 0.9125, 0.9051], ["Ti", 0.3913, 0.706, 0.2277], ["O", 0.7655, 0.8843, 0.6705], ["O", 0.446, 0.7364, 0.3828], ["N", 0.2517, 0.0411, 0.9983], ["O", 0.3995, 0.8973, 0.8544], ["Mg", 0.4645, 0.7888, 0.9936], ["Mg", 0.1853, 0.897, 0.604], ["O", 0.3234, 0.9995, 0.5424], ["Mg", 0.0594, 0.2575, 0.0173], ["O", 0.3789, 0.3831, 0.7175], ["O", 0.1174, 0.7355, 0.6402], ["N", 0.4193, 0.2287, 0.514], ["O", 0.1705, 0.3679, 0.1302], ["N", 0.2261, 0.5173, 0.5755], ["N", 0.7559, 0.6352, 0.7341], ["O", 0.5697, 0.2062, 0.2088], ["O", 0.5612, 0.3634, 0.8894], ["O", 0.7863, 0.7614, 0.0759], ["Ti", 0.1805, 0.1503, 0.7942], ["Ti", 0.771, 0.7376, 0.5939], ["Ti", 0.0736, 0.1464, 0.5106], ["Ti", 0.375, 0.3113, 0.8702], ["N", 0.7393, 0.2663, 0.0146], ["O", 0.0307, 0.5133, 0.3414], ["Mg", 0.0526, 0.6103, 0.5193], ["Ti", 0.1061, 0.6259, 0.247], ["O", 0.804, 0.1524, 0.3032], ["Mg", 0.0602, 0.3417, 0.2783], ["O", 0.5182, 0.4262, 0.1533], ["Mg", 0.2364, 0.9731, 0.1761], ["O", 0.1388, 0.732, 0.3852], ["O", 0.6165, 0.0703, 0.8685], ["O", 0.9073, 0.7298, 0.49], ["Mg", 0.9595, 0.5069, 0.8033], ["Ti", 0.2214, 0.9061, 0.8945], ["O", 0.5211, 0.6789, 0.1202], ["Ti", 0.4101, 0.0574, 0.9421], ["O", 0.2395, 0.7377, 0.8592], ["N", 0.2036, 0.303, 0.8816], ["Ti", 0.518, 0.0476, 0.2096], ["O", 0.0799, 0.9282, 0.246], ["O", 0.9705, 0.7201, 0.2389], ["O", 0.9311, 0.2227, 0.5402], ["O", 0.9408, 0.2806, 0.1577], ["Ti", 0.2378, 0.6528, 0.691], ["O", 0.941, 0.0513, 0.0735], ["O", 0.357, 0.0696, 0.2659], ["O", 0.7421, 0.5731, 0.4939], ["Ti", 0.3291, 0.4259, 0.1658], ["Ti", 0.1708, 0.4608, 0.9713], ["Mg", 0.9312, 0.868, 0.1414], ["N", 0.1402, 0.2333, 0.6539], ["N", 0.4883, 0.6527, 0.8214], ["O", 0.9846, 0.4187, 0.961], ["Ti", 0.2123, 0.3998, 0.6925], ["O", 0.7283, 0.0537, 0.5028], ["N", 0.7167, 0.5585, 0.964], ["N", 0.1438, 0.2098, 0.377], ["O", 0.3398, 0.4523, 0.9856], ["Ti", 0.4893, 0.786, 0.7333]]}, "run_times": ["r²SCAN and HSE06 on the channel's crystal in our DFT code (4 atoms): 11 s on 16 vCPUs (Intel Xeon).", "melt, quench and vibrations of the glass with PET-MAD, 6 runs (114 atoms): 1,629 to 2,226 s each on 4 vCPUs (AMD EPYC).", "r²SCAN relaxation of the glass in our DFT code, 6 runs (114 atoms): 280 to 629 s each on 16 vCPUs (Intel Xeon).", "levels of the glass in our DFT code, once with HSE06 and twice with dielectric-dependent PBE0, 6 runs (114 atoms): 510 to 797 s each on 16 vCPUs (Intel Xeon).", "melt and quench of the insulator on the channel with PET-MAD, 10 runs (297 atoms): 1,094 to 1,986 s each on 16 vCPUs (AMD EPYC).", "r²SCAN relaxation of the stack in our DFT code, 10 runs (387 atoms): 477 to 1,007 s each on 16 vCPUs (Intel Xeon)."]}